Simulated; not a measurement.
{"formula": "CoRh4Ga3", "space_group": "Pmmm", "property": "magnetic ground state among collinear orders", "method": {"name": "r²SCAN", "program": "dft", "known_error": "On metals of V to Ni other than oxides and halides in our tests, it told rightly whether a magnet has a net moment or is an antiferromagnet in 82 of 96, made strong magnets' net moments 14% too large on average, and gave moments to 13 of 22 that have no magnetic order. Its competing phases and elements may have used any of our builds. Put on one zero, their energies agreed within 0.13 meV per atom in nine of ten, but about one magnetic run in fifty ended in another state."}, "notes": ["The moments are spins alone, and a site's is that within a sphere whose radius is about 0.4 of its atom's shortest bond.", "A label such as Rh3 counts that element's sites, in the structure's order.", "r²SCAN puts the magnetic metals Cr, Fe and Co too low in energy beside many of their compounds, so one that has been made can seem unstable, most of all where that element is among its competing phases.", "Plain r²SCAN's moments in the antiferromagnetic metals that we tested were about right where the measured ones are large, but 1 to 2 μB too high where those are about 2 μB or less. Plain r²SCAN also gives moments, small or large, to many metals that have no magnetic order."], "caution": "Some of these results are doubtful; see the notes after them.", "structure": {"cell": {"a": 2.995, "b": 4.213, "c": 8.462}, "sites": [["Co", "1a", 0, 0, 0], ["Rh", "1f", 0.5, 0.5, 0], ["Rh", "1h", 0.5, 0.5, 0.5], ["Rh", "2s", 0.5, 0, 0.2557], ["Ga", "1c", 0, 0, 0.5], ["Ga", "2r", 0, 0.5, 0.2417]], "relaxed_in": "r²SCAN", "starting_structure": "a calculated one from the Alexandria database"}, "values": {"magnetic_order": "antiferromagnetic", "kind_of_order_is_decided_in_this_method": true, "net_moment_μB_per_formula_unit": 0.0, "site_moments_μB": {"Co": [2.17, -2.17], "Rh3": [0.09, -0.09]}, "list_of_orders": [{"order": "the ground state's order (spins opposed in none of the Co–Co pairs at 2.99 Å, all at 4.21 Å and none at 8.49 Å)", "energy_meV_per_magnetic_atom": -34}, {"order": "spins opposed in none of the Co–Co pairs at 2.99 Å, all at 4.21 Å and half at 8.49 Å", "energy_meV_per_magnetic_atom": -31}, {"order": "spins opposed in none of the Co–Co pairs at 2.99 Å, all at 4.21 Å and all at 8.49 Å", "energy_meV_per_magnetic_atom": -26}, {"order": "spins opposed in all of the Co–Co pairs at 2.99 Å, none at 4.21 Å and all at 8.49 Å", "energy_meV_per_magnetic_atom": -9.3}, {"order": "parallel spins", "energy_meV_per_magnetic_atom": 0}]}, "ground_state": {"method": "r²SCAN", "program": "dft", "energy_above_hull_meV_per_atom": 16}, "notes_on_the_results": {"notes": ["By their coarse meshes of k-points, the list's energies can be several meV off.", "Spins are parallel out to 3.00 Å, and opposed in all of the Co–Co pairs at 4.21 Å and in all at 5.17 Å. The spins form alternating (010) layers, 4.2 Å apart.", "This is the lowest state found from 13 collinear starts. The list's distances and energies, per Co, are from rougher runs with fewer k-points, on the structure relaxed from parallel spins. With the two compared states relaxed and with the full k-points, this state lies 35 meV per Co below parallel spins. The list leaves out further states, from −5.6 up."]}}